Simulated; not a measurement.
{"formula": "(H3O)In(HPO3)2", "space_group": "P6_3mc", "property": "infrared spectrum", "method": {"name": "r²SCAN+rVV10, from the harmonic vibrations at Γ and the Born charges, with the response to a field in r²SCAN", "program": "dft", "known_error": "In our tests of r²SCAN on 200 measured infrared and Raman lines of 41 crystals, half of the frequencies were within 1.6% and nine in ten within 7%, soft ones worst, but no intensity was compared with a measurement."}, "notes": ["By symmetry, the optical modes are 15E2, seen in Raman spectra alone; 11A1 + 14E1, seen in both Raman and infrared spectra; and 3A2 + 12B1 + 3B2, seen in neither.", "Only a few kinds of bond are examined in naming a mode's motion, so it may also stretch others.", "The lines are at their harmonic, transverse frequencies, and a negative one is imaginary. Stability away from Γ wasn't calculated. Intensities are areas, averaged over directions and for a mole of the formula as it's written. A relative one has the largest as 100, and is null where symmetry forbids the line. Brackets give the direction of the field that is absorbed. Only the main shares of the kinetic energy are given.", "Harmonic stretches of bonds to H lie several per cent above the real ones.", "The remaining notes are on the crystal's structure and ground state.", "The gap in r²SCAN+rVV10 is typically 20 to 30% too narrow, by our tests."], "caution": "Some of these results are doubtful; see the notes after them.", "values": {"infrared_active_lines": 25, "strongest_line_cm-1": null, "as_calculated_for_the_unstable_structure": {"strongest_line_cm-1": 3354, "its_intensity_km_per_mol": 3559, "total_intensity_km_per_mol": 11343, "highest_polar_longitudinal_frequency_cm-1": 3387, "lines": [{"frequency_cm-1": -519, "symmetry": "A2", "relative_intensity": null, "raman_active": false, "kinetic_energy": "H 87%", "motion": "turns H₃O groups"}, {"frequency_cm-1": -519, "symmetry": "B2", "relative_intensity": null, "raman_active": false, "kinetic_energy": "H 87%", "motion": "turns H₃O groups"}, {"frequency_cm-1": -69, "symmetry": "B2", "relative_intensity": null, "raman_active": false, "kinetic_energy": "O 99%", "motion": "turns HPO₃ groups"}, {"frequency_cm-1": -65, "symmetry": "A2", "relative_intensity": null, "raman_active": false, "kinetic_energy": "O 99%", "motion": "turns HPO₃ groups"}, {"frequency_cm-1": -56, "symmetry": "E2", "relative_intensity": null, "raman_active": true, "kinetic_energy": "O 90%", "motion": "turns HPO₃ groups"}, {"frequency_cm-1": -49, "symmetry": "E1 (⊥ c)", "relative_intensity": 2, "raman_active": true, "kinetic_energy": "O 89%", "motion": "turns HPO₃ groups"}, {"frequency_cm-1": 33, "symmetry": "E2", "relative_intensity": null, "raman_active": true, "kinetic_energy": "In 44%, O 34%, P 21%"}, {"frequency_cm-1": 56, "symmetry": "B1", "relative_intensity": null, "raman_active": false, "kinetic_energy": "In 43%, O 36%, P 20%"}, {"frequency_cm-1": 94, "symmetry": "E1 (⊥ c)", "relative_intensity": 9, "raman_active": true, "kinetic_energy": "O 80%, H 17%", "motion": "shifts H₃O groups"}, {"frequency_cm-1": 96, "symmetry": "E2", "relative_intensity": null, "raman_active": true, "kinetic_energy": "O 82%, H 18%", "motion": "shifts H₃O groups"}, {"frequency_cm-1": 159, "symmetry": "A1 (∥ c)", "relative_intensity": 0, "raman_active": true, "kinetic_energy": "O 79%", "motion": "shifts H₃O groups"}, {"frequency_cm-1": 160, "symmetry": "B1", "relative_intensity": null, "raman_active": false, "kinetic_energy": "O 74%", "motion": "shifts H₃O groups"}, {"frequency_cm-1": 177, "symmetry": "E2", "relative_intensity": null, "raman_active": true, "kinetic_energy": "O 52%, P 26%, In 20%", "motion": "shifts HPO₃ groups"}, {"frequency_cm-1": 183, "symmetry": "E1 (⊥ c)", "relative_intensity": 9, "raman_active": true, "kinetic_energy": "O 49%, In 24%, P 24%", "motion": "shifts HPO₃ groups"}, {"frequency_cm-1": 196, "symmetry": "A2", "relative_intensity": null, "raman_active": false, "kinetic_energy": "O 87%", "motion": "turns HPO₃ groups"}, {"frequency_cm-1": 196, "symmetry": "B2", "relative_intensity": null, "raman_active": false, "kinetic_energy": "O 87%", "motion": "turns HPO₃ groups"}, {"frequency_cm-1": 214, "symmetry": "A1 (∥ c)", "relative_intensity": 2, "raman_active": true, "kinetic_energy": "P 38%, O 35%, In 25%", "motion": "shifts HPO₃ groups"}, {"frequency_cm-1": 231, "symmetry": "B1", "relative_intensity": null, "raman_active": false, "kinetic_energy": "O 50%, P 39%", "motion": "shifts HPO₃ groups"}, {"frequency_cm-1": 261, "symmetry": "E1 (⊥ c)", "relative_intensity": 1, "raman_active": true, "kinetic_energy": "O 76%", "motion": "turns HPO₃ groups"}, {"frequency_cm-1": 265, "symmetry": "A1 (∥ c)", "relative_intensity": 1, "raman_active": true, "kinetic_energy": "O 49%, In 28%, P 22%", "motion": "shifts HPO₃ groups"}, {"frequency_cm-1": 266, "symmetry": "E2", "relative_intensity": null, "raman_active": true, "kinetic_energy": "O 73%"}, {"frequency_cm-1": 274, "symmetry": "B1", "relative_intensity": null, "raman_active": false, "kinetic_energy": "In 38%, O 36%, P 25%", "motion": "shifts HPO₃ groups"}, {"frequency_cm-1": 289, "symmetry": "E2", "relative_intensity": null, "raman_active": true, "kinetic_energy": "O 75%, In 18%", "motion": "turns HPO₃ groups"}, {"frequency_cm-1": 290, "symmetry": "E1 (⊥ c)", "relative_intensity": 11, "raman_active": true, "kinetic_energy": "O 73%, In 17%"}, {"frequency_cm-1": 435, "symmetry": "E2", "relative_intensity": null, "raman_active": true, "kinetic_energy": "O 50%, H 36%", "motion": "bends HPO₃ groups"}, {"frequency_cm-1": 437, "symmetry": "E1 (⊥ c)", "relative_intensity": 0, "raman_active": true, "kinetic_energy": "O 54%, H 31%", "motion": "bends HPO₃ groups"}, {"frequency_cm-1": 448, "symmetry": "E2", "relative_intensity": null, "raman_active": true, "kinetic_energy": "O 57%, P 22%, H 16%", "motion": "bends HPO₃ groups"}, {"frequency_cm-1": 451, "symmetry": "E1 (⊥ c)", "relative_intensity": 0, "raman_active": true, "kinetic_energy": "O 53%, P 22%, H 20%", "motion": "bends HPO₃ groups"}, {"frequency_cm-1": 500, "symmetry": "E1 (⊥ c)", "relative_intensity": 4, "raman_active": true, "kinetic_energy": "H 49%, O 43%"}, {"frequency_cm-1": 503, "symmetry": "E2", "relative_intensity": null, "raman_active": true, "kinetic_energy": "H 48%, O 44%"}, {"frequency_cm-1": 523, "symmetry": "A1 (∥ c)", "relative_intensity": 6, "raman_active": true, "kinetic_energy": "P 54%, O 44%", "motion": "bends HPO₃ groups"}, {"frequency_cm-1": 542, "symmetry": "B1", "relative_intensity": null, "raman_active": false, "kinetic_energy": "O 50%, P 49%", "motion": "bends HPO₃ groups"}, {"frequency_cm-1": 624, "symmetry": "A1 (∥ c)", "relative_intensity": 5, "raman_active": true, "kinetic_energy": "O 63%, P 34%", "motion": "bends HPO₃ groups"}, {"frequency_cm-1": 643, "symmetry": "B1", "relative_intensity": null, "raman_active": false, "kinetic_energy": "O 64%, P 31%", "motion": "bends HPO₃ groups"}, {"frequency_cm-1": 972, "symmetry": "A1 (∥ c)", "relative_intensity": 16, "raman_active": true, "kinetic_energy": "H 88%", "motion": "bends H₃O groups"}, {"frequency_cm-1": 993, "symmetry": "B1", "relative_intensity": null, "raman_active": false, "kinetic_energy": "O 69%, H 24%", "motion": "stretches P–O symmetrically"}, {"frequency_cm-1": 999, "symmetry": "A1 (∥ c)", "relative_intensity": 1, "raman_active": true, "kinetic_energy": "O 88%", "motion": "stretches P–O symmetrically"}, {"frequency_cm-1": 1005, "symmetry": "E1 (⊥ c)", "relative_intensity": 0, "raman_active": true, "kinetic_energy": "H 92%", "motion": "bends HPO₃ groups"}, {"frequency_cm-1": 1006, "symmetry": "E2", "relative_intensity": null, "raman_active": true, "kinetic_energy": "H 91%", "motion": "bends HPO₃ groups"}, {"frequency_cm-1": 1018, "symmetry": "B1", "relative_intensity": null, "raman_active": false, "kinetic_energy": "H 66%, O 30%", "motion": "bends H₃O groups"}, {"frequency_cm-1": 1022, "symmetry": "E2", "relative_intensity": null, "raman_active": true, "kinetic_energy": "H 69%, P 20%", "motion": "bends HPO₃ groups"}, {"frequency_cm-1": 1022, "symmetry": "E1 (⊥ c)", "relative_intensity": 0, "raman_active": true, "kinetic_energy": "H 63%, P 19%, O 18%", "motion": "bends HPO₃ groups"}, {"frequency_cm-1": 1036, "symmetry": "E2", "relative_intensity": null, "raman_active": true, "kinetic_energy": "O 45%, P 35%, H 20%", "motion": "stretches P–O antisymmetrically"}, {"frequency_cm-1": 1037, "symmetry": "E1 (⊥ c)", "relative_intensity": 53, "raman_active": true, "kinetic_energy": "O 40%, P 35%, H 25%", "motion": "stretches P–O antisymmetrically"}, {"frequency_cm-1": 1104, "symmetry": "A1 (∥ c)", "relative_intensity": 5, "raman_active": true, "kinetic_energy": "O 90%", "motion": "stretches P–O symmetrically"}, {"frequency_cm-1": 1120, "symmetry": "B1", "relative_intensity": null, "raman_active": false, "kinetic_energy": "O 90%", "motion": "stretches P–O symmetrically"}, {"frequency_cm-1": 1130, "symmetry": "E1 (⊥ c)", "relative_intensity": 60, "raman_active": true, "kinetic_energy": "O 64%, P 31%", "motion": "stretches P–O antisymmetrically"}, {"frequency_cm-1": 1130, "symmetry": "E2", "relative_intensity": null, "raman_active": true, "kinetic_energy": "O 63%, P 31%", "motion": "stretches P–O antisymmetrically"}, {"frequency_cm-1": 1557, "symmetry": "E1 (⊥ c)", "relative_intensity": 18, "raman_active": true, "kinetic_energy": "H 92%", "motion": "bends H₃O groups"}, {"frequency_cm-1": 1557, "symmetry": "E2", "relative_intensity": null, "raman_active": true, "kinetic_energy": "H 92%", "motion": "bends H₃O groups"}, {"frequency_cm-1": 2528, "symmetry": "A1 (∥ c)", "relative_intensity": 1, "raman_active": true, "kinetic_energy": "H 97%", "motion": "stretches P–H"}, {"frequency_cm-1": 2529, "symmetry": "B1", "relative_intensity": null, "raman_active": false, "kinetic_energy": "H 97%", "motion": "stretches P–H"}, {"frequency_cm-1": 2576, "symmetry": "A1 (∥ c)", "relative_intensity": 2, "raman_active": true, "kinetic_energy": "H 97%", "motion": "stretches P–H"}, {"frequency_cm-1": 2578, "symmetry": "B1", "relative_intensity": null, "raman_active": false, "kinetic_energy": "H 97%", "motion": "stretches P–H"}, {"frequency_cm-1": 3354, "symmetry": "E2", "relative_intensity": null, "raman_active": true, "kinetic_energy": "H 92%", "motion": "stretches O–H antisymmetrically"}, {"frequency_cm-1": 3354, "symmetry": "E1 (⊥ c)", "relative_intensity": 100, "raman_active": true, "kinetic_energy": "H 92%", "motion": "stretches O–H antisymmetrically"}, {"frequency_cm-1": 3379, "symmetry": "A1 (∥ c)", "relative_intensity": 10, "raman_active": true, "kinetic_energy": "H 99%", "motion": "stretches O–H symmetrically"}, {"frequency_cm-1": 3386, "symmetry": "B1", "relative_intensity": null, "raman_active": false, "kinetic_energy": "H 99%", "motion": "stretches O–H symmetrically"}]}}, "structure": {"cell": {"a": 5.52, "c": 12.239}, "sites": [["In", "2b", "1/3", "2/3", 0], ["H", "2a", 0, 0, 0.0477], ["H", "2b", "1/3", "2/3", 0.7421], ["H", "6c", 0.2346, 0.7654, 0.3335], ["P", "2a", 0, 0, 0.4336], ["P", "2b", "1/3", "2/3", 0.6285], ["O", "2b", "1/3", "2/3", 0.3091], ["O", "6c", 0.1515, 0.8485, 0.8916], ["O", "6c", 0.4858, 0.5142, 0.5941]], "relaxed_in": "r²SCAN+rVV10", "starting_structure": "a measured one from the Crystallography Open Database"}, "ground_state": {"method": "r²SCAN+rVV10", "program": "dft", "energy_above_hull_meV_per_atom": 55, "magnetic_order": "none"}, "notes_on_the_results": {"notes": ["No line or strength counts as a value, since the structure is unstable.", "The Born charges, as means over directions and each element's atoms, are 3.46 for In, 0.35 for H, 2.87 for P and −1.56 for O. A line's dipole needn't follow from the mean Born charges, since their principal values run from −0.22 to 1.18 for H, from 1.42 to 3.49 for P and from −2.96 to −0.50 for O.", "An imaginary frequency means that in r²SCAN+rVV10 the crystal would distort along that vibration. Moving the atoms along the vibration at 519i cm⁻¹ would lower the space group to P6_3.", "The remaining notes are on the crystal's structure and ground state.", "Its cell's c ends 7% shorter than in the measured structure from which it began. The calculation leaves out thermal and zero-point expansion."]}, "run_times": {"this_property": ["r²SCAN+rVV10 finite-difference Γ-point phonons with their ground state (30 atoms, 32 k-points): 77 s on 16 vCPUs (AMD EPYC).", "r²SCAN DFPT permittivity and Born charges with their ground state (30 atoms, 32 k-points, further k-points of its own for the field's response): 17 s on 16 vCPUs (AMD EPYC).", "Together these used 25 vCPU-minutes."]}}